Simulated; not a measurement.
{"material": "amorphous Hf₉₁Ti₉ oxide", "family": "amorphous high-κ oxides", "design": {"base": "Hf", "second": "Ti", "second_percent": 9, "third": null, "third_percent": 0, "fourth": null, "fourth_percent": 0, "nitrogen": 0}, "nominal_atomic_percent": {"Hf": 30.33, "O": 66.67, "Ti": 3.0}, "method": "One cell of this glass, which learned potentials quenched from the melt and DFT then relaxed. One cell's values scatter about the glass's. Springs kept the hot anions from pairing. So fast a quench leaves more disorder than a real glass has, and the composition may really crystallise or unmix. VASP then calculated the cells in r²SCAN+rVV10 at one k-point, without spin. A cell counts as relaxed if no force is over 0.15 eV/Å. A learned potential proposes how the ions follow a strain or a field, and directions in which it slides are pinned. That can leave one cell's modulus a fifth too high. The moduli are Voigt's averages, an upper bound. Neighbours are counted within 1.32 times the cation's usual distance to its three nearest anions, and their means are over the cations. The mean bond length averages each kind of bond's median. The formation energy is from the elements' crystals and molecules, whose runs had their own cutoff and k-meshes, with no correction. The electrons' responses are plain r²SCAN's. The spectrum is of independent electrons on a finer mesh, with the empty bands raised by HSE06's shift. Tauc's line is fitted where α is 30,000 to 200,000 per cm, and no gap is given where it ends well below the cells' lowest transitions. The index is at 633 nm, from ε∞ in a finite field, with that spectrum's dispersion.", "check_against_measurements": {"summary": "Against measurements on dense films and bulk glasses of oxides and oxynitrides, this method's mean error, and its root-mean-square error in a change, were: density 1% low and 5% (45 cases); Young's modulus 18% low and 21% (29 cases); index 1% high and 3% (34 cases); dielectric constant κ 3% low and 37% (76 cases); Tauc gap 13% low and 23% (31 cases, and 1 with no value). Over amorphous materials of all sorts, they were 1% high and 2% for 50 bond lengths, and 1% high and 13% for 53 coordination numbers. No formation energy or thermal conductivity was compared.", "properties": {"density": {"bar": "met", "least_change_taken_as_resolved": "12%"}, "Young's modulus": {"bar": "missed, with an error in a change of 21% (23% among films), against a bar of 11% and 64% for predicting no change", "least_change_taken_as_resolved": "26%"}, "refractive index": {"bar": "missed, with an error in a change of 4.1% among films, against a bar of 3.5% and 19% for predicting no change", "least_change_taken_as_resolved": "7%"}, "dielectric constant κ": {"bar": "missed, with an error in a change of 37% (45% among films), against a bar of 15% and 90% for predicting no change", "least_change_taken_as_resolved": "57%"}, "Tauc gap": {"bar": "missed, with an error in a change of 23%, against a bar of 9% and 39% for predicting no change", "least_change_taken_as_resolved": "26%"}, "mean bond length": {"bar": "missed, with an error in a change of 2.7% among films, against a bar of 2% and 22% for predicting no change", "least_change_taken_as_resolved": "4%"}, "mean coordination number": {"bar": "missed, with an error in a change of 13% (15% among films), against a bar of 10% and 69% for predicting no change", "least_change_taken_as_resolved": "17%"}}}, "atoms_in_the_cell": {"Hf": 30, "O": 66, "Ti": 3}, "density_g_per_cm3": 8.462, "youngs_modulus_gpa": 142.377, "mean_coordination": 6.091, "mean_bond_length_angstrom": 2.079, "formation_energy_ev_per_atom": -3.672, "static_dielectric_constant": 14.843, "refractive_index": 2.046, "tauc_gap_ev": 4.863, "bulk_modulus_gpa": 101.282, "shear_modulus_gpa": 56.244, "electronic_dielectric_constant": 4.062, "hse06_gap_between_levels_at_gamma_ev": 4.425, "failures": [], "structure_from_the_learned_potential": {"cubic_cell_side_angstrom": 10.907, "positions_angstrom": {"Hf": [[6.933, 1.039, 8.82], [0.629, 10.042, 2.422], [1.469, 2.554, 6.638], [3.739, 8.974, 2.803], [4.167, 9.143, 8.437], [6.229, 3.689, 6.965], [7.865, 2.176, 0.95], [10.744, 3.7, 1.636], [8.697, 8.727, 1.256], [9.038, 7.542, 6.336], [5.591, 3.526, 2.818], [10.349, 10.839, 7.204], [4.987, 1.187, 5.275], [1.644, 4.435, 9.649], [2.927, 1.514, 2.067], [6.849, 6.513, 3.936], [4.496, 6.446, 0.462], [7.462, 5.452, 1.064], [8.329, 10.297, 4.401], [10.675, 1.117, 10.66], [5.466, 8.932, 5.611], [10.098, 6.537, 9.36], [1.55, 9.528, 10.28], [1.377, 7.512, 7.151], [10.65, 5.277, 4.613], [8.235, 2.903, 4.5], [6.859, 7.522, 9.331], [5.369, 10.049, 0.186], [0.973, 6.994, 1.385], [2.212, 10.477, 5.29]], "O": [[10.487, 8.083, 2.245], [7.14, 3.161, 8.707], [5.713, 1.725, 7.209], [8.884, 4.089, 0.909], [4.982, 7.69, 4.069], [1.587, 3.092, 2.589], [8.751, 6.042, 4.94], [1.89, 0.527, 3.394], [8.311, 3.638, 6.49], [10.203, 10.12, 0.642], [7.251, 2.021, 2.872], [10.122, 10.422, 3.6], [0.393, 10.77, 9.099], [0.661, 0.843, 5.862], [0.049, 6.964, 5.688], [6.443, 10.65, 5.363], [6.269, 5.88, 10.38], [3.854, 9.894, 6.626], [2.294, 8.434, 8.743], [9.86, 3.676, 3.614], [3.499, 10.154, 10.125], [0.751, 5.463, 2.88], [7.296, 4.588, 3.358], [6.016, 5.654, 5.732], [4.277, 4.32, 7.022], [9.323, 9.5, 6.025], [10.349, 7.976, 7.983], [7.692, 9.823, 2.499], [4.937, 8.321, 1.324], [3.834, 4.649, 4.123], [1.098, 9.453, 6.601], [3.092, 1.488, 5.873], [7.896, 7.051, 2.283], [10.517, 2.115, 7.67], [4.206, 10.238, 4.314], [2.152, 3.034, 8.384], [8.615, 6.881, 10.725], [1.922, 8.967, 3.821], [9.807, 4.539, 8.934], [0.362, 5.349, 0.299], [5.582, 5.71, 2.093], [3.78, 3.577, 1.655], [6.585, 0.856, 0.045], [8.736, 1.175, 5.168], [0.742, 2.888, 10.811], [4.451, 1.885, 3.407], [9.864, 1.812, 1.524], [2.919, 6.362, 1.927], [4.171, 10.755, 1.7], [3.188, 6.977, 6.352], [1.028, 5.915, 8.434], [5.856, 8.217, 7.499], [7.402, 8.216, 5.054], [0.409, 7.801, 10.497], [4.86, 7.817, 9.824], [8.211, 6.733, 8.029], [5.658, 10.414, 9.01], [7.23, 9.007, 10.669], [8.89, 1.875, 9.942], [1.52, 0.427, 0.798], [2.096, 8.773, 1.269], [6.415, 3.554, 0.956], [6.108, 2.948, 5.016], [3.208, 5.343, 10.337], [0.968, 4.198, 5.692], [8.458, 0.279, 7.941]], "Ti": [[2.707, 4.624, 2.707], [4.184, 5.563, 5.779], [9.078, 3.127, 8.244]]}}, "structure_relaxed_by_dft": {"cubic_cell_side_angstrom": 10.875, "positions_angstrom": {"Hf": [[6.911, 1.024, 8.808], [0.616, 10.028, 2.4], [1.458, 2.556, 6.603], [3.715, 8.925, 2.794], [4.144, 9.116, 8.402], [6.196, 3.684, 6.953], [7.843, 2.132, 0.978], [10.717, 3.67, 1.642], [8.683, 8.674, 1.231], [9.006, 7.525, 6.3], [5.573, 3.503, 2.839], [10.307, 10.813, 7.154], [4.964, 1.166, 5.272], [1.597, 4.426, 9.618], [2.927, 1.502, 2.037], [6.823, 6.489, 3.907], [4.484, 6.422, 0.468], [7.444, 5.407, 1.067], [8.294, 10.281, 4.375], [10.647, 1.119, 10.603], [5.453, 8.907, 5.589], [10.056, 6.528, 9.317], [1.527, 9.505, 10.241], [1.363, 7.506, 7.119], [10.609, 5.279, 4.582], [8.214, 2.881, 4.516], [6.833, 7.484, 9.3], [5.346, 9.999, 0.184], [0.976, 6.972, 1.374], [2.203, 10.466, 5.264]], "O": [[10.457, 8.052, 2.244], [7.117, 3.162, 8.69], [5.705, 1.715, 7.188], [8.865, 4.048, 0.923], [4.957, 7.641, 4.068], [1.594, 3.077, 2.601], [8.714, 6.024, 4.915], [1.894, 0.522, 3.364], [8.281, 3.642, 6.482], [10.193, 10.079, 0.615], [7.252, 1.978, 2.904], [10.083, 10.433, 3.57], [0.39, 10.751, 9.047], [0.654, 0.858, 5.813], [0.043, 6.963, 5.655], [6.436, 10.625, 5.328], [6.236, 5.846, 10.36], [3.886, 9.963, 6.612], [2.269, 8.422, 8.708], [9.837, 3.654, 3.617], [3.482, 10.122, 10.092], [0.741, 5.45, 2.858], [7.28, 4.561, 3.353], [6.01, 5.628, 5.718], [4.254, 4.35, 7.019], [9.309, 9.469, 5.965], [10.31, 7.982, 7.945], [7.674, 9.782, 2.463], [4.939, 8.274, 1.334], [3.841, 4.639, 4.128], [1.1, 9.447, 6.581], [3.072, 1.528, 5.837], [7.892, 7.017, 2.274], [10.468, 2.1, 7.644], [4.195, 10.191, 4.297], [2.124, 3.028, 8.358], [8.579, 6.842, 10.696], [1.901, 8.939, 3.816], [9.835, 4.503, 8.93], [0.344, 5.328, 0.3], [5.577, 5.689, 2.103], [3.778, 3.582, 1.649], [6.558, 0.835, 0.054], [8.748, 1.165, 5.21], [0.764, 2.875, 10.792], [4.442, 1.862, 3.391], [9.853, 1.778, 1.515], [2.924, 6.362, 1.96], [4.148, 10.701, 1.697], [3.219, 7.037, 6.353], [1.014, 5.923, 8.397], [5.835, 8.181, 7.474], [7.372, 8.197, 5.023], [0.384, 7.778, 10.463], [4.847, 7.802, 9.808], [8.201, 6.697, 8.009], [5.643, 10.369, 8.985], [7.218, 8.967, 10.625], [8.842, 1.859, 9.916], [1.519, 0.432, 0.776], [2.087, 8.746, 1.256], [6.397, 3.514, 0.973], [6.085, 2.934, 5.007], [3.147, 5.362, 10.322], [0.978, 4.225, 5.672], [8.426, 0.229, 7.937]], "Ti": [[2.703, 4.612, 2.71], [4.179, 5.587, 5.766], [9.045, 3.119, 8.228]]}}, "run_times": ["melt and quench on the learned potential PET-MAD-S 1.6 (with VASP's single points, to correct its pressure), 6 runs (99 atoms): 3,977 to 16,218 s each on 4 vCPUs (AMD EPYC, Intel Xeon).", "r²SCAN+rVV10 relaxation in VASP, 6 runs (99 atoms): 552 to 1,686 s each on 16 vCPUs (AMD EPYC).", "r²SCAN response to a field in VASP, 4 runs (99 atoms): 1,567 to 1,959 s each on 16 vCPUs (AMD EPYC, Intel Xeon).", "r²SCAN+rVV10 force constants in VASP, 4 runs (99 atoms): 880 to 2,991 s each on 16 vCPUs (AMD EPYC).", "r²SCAN+rVV10 elastic constants in VASP, 6 runs (99 atoms): 1,324 to 3,676 s each on 16 vCPUs (AMD EPYC).", "HSE06 levels in VASP, 4 runs (99 atoms): 252 to 364 s each on 16 vCPUs (AMD EPYC).", "r²SCAN optical spectrum in VASP, 4 runs (99 atoms): 450 to 856 s each on 16 vCPUs (AMD EPYC, Intel Xeon)."]}